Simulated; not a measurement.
{"material": "amorphous Ga₁₃Te₆₉Se₁₈", "nominal_atomic_percent": {"Ga": 13.0, "Se": 18.0, "Te": 69.0}, "how_its_cells_were_made": "A learned potential (a NEP) cooled 6 melts of about 100 atoms (starting temperature 1200 K) at 0.7 K/ps, under 0.3 GPa, and another, PET-MAD, annealed them. VASP, in r²SCAN+rVV10 without spin, then relaxed each glass's atoms and volume at 0 K. The melts were cooled under a load, which was chosen to bring six trial glasses near their measured densities. So fast a quench leaves more disorder than a real glass has, and the composition may really crystallise or unmix.", "cells": 6, "density": {"method": "The volume that VASP's r²SCAN+rVV10 gave after the learned potential's quench.", "known_error": "It was about 4% under the measured density in 32 chalcogenide glasses and films.", "g_per_cm3": 5.47}, "thermal_conductivity": {"method": "Calculated by the harmonic theory of Allen and Feldman, in r²SCAN+rVV10 without spin, by our plane-wave PAW DFT code. That relaxed each cell's atoms again at its volume, to 0.003 eV/Å, and found its force constants by perturbation theory, at 420 eV and Γ. They were interpolated to 4×4×4 wavevectors, with the long-ranged forces of the Born charges. Those forces are left out in cells 1, 4, 5 and 6, where the filled and empty levels at that k-point, which may be a defect's, lie within 0.5 eV, and the levels there are smeared by 0.05 eV. A mode's diffusivity sums its couplings to the others by the heat flux, and we gave that sum's delta function a Gaussian's standard deviation of 0.28 to 0.3 meV, which is four spacings of the lower half of the modes. The modes have Bose–Einstein statistics, and the structure is frozen at every temperature. Anharmonicity, the long free paths of sound waves, any electrons' heat and a film's interfaces are left out.", "known_error": "It usually reads low, and it failed its check on changes. For about 35 chalcogenide glasses and films at room temperature, it gave a median of about 0.75 of the measured value, and 0.6 to 1.15 for eight in ten. Most bulk selenides read about 0.7, as did Ge₂Sb₂Te₅, the best-measured film, while one laboratory's films and two Te-rich glasses mostly read high. It followed the changes among bulk Ge–Ga–Se glasses, but among like tellurides it did worse than assuming none. Other temperatures are unchecked, and many such glasses soften or crystallise below 600 K.", "numerical_tests": "In tests on about ten chalcogenide cells, another k-point moved the value at 300 K by up to 4%, and the recommended 500 eV by about 1% at most. Leaving out the Born charges' forces lowered it by 2 to 6%. VASP's force constants, with our own sum, gave 7% more in one cell. Twice the atoms moved GeSe₂'s by −1 ± 3%.", "cautions": ["Some of these results are doubtful; see the notes after them."], "at_300_k_w_per_m_k": 0.139, "its_standard_error_over_the_cells": 0.002, "by_cell_at_300_k_w_per_m_k": {"1": 0.148, "2": 0.141, "3": 0.134, "4": 0.143, "5": 0.132, "6": 0.137}, "thermal_diffusivity_at_300_k_mm2_per_s": 0.117, "by_temperature_w_per_m_k": {"100 K": 0.131, "150 K": 0.136, "200 K": 0.138, "250 K": 0.139, "300 K": 0.139, "400 K": 0.14, "500 K": 0.14, "600 K": 0.14}, "notes_on_the_results": {"cautions": ["In cells 1 and 4, some interpolated modes away from Γ are imaginary, and are left out.", "Cell 1: It had an imaginary mode of 6.3 cm⁻¹ at Γ, and was pushed along that and relaxed again."]}}, "minimum_thermal_conductivity": {"method": "Cahill and Pohl's formula, for comparison, with the speeds of sound from Voigt's averages of VASP's r²SCAN+rVV10 elastic constants. For those a learned potential proposed how the ions follow a strain.", "known_error": "It reads high. For about 35 chalcogenides, the value at 300 K was a median 1.3 times the measured one, and 1.1 to 2.1 for eight in ten. Such cells' Young's moduli average about 14% under the measured ones, so the speeds are probably a little low.", "longitudinal_and_transverse_speeds_km_per_s": [2.28, 1.24], "at_300_k_w_per_m_k": 0.25, "at_high_temperature_w_per_m_k": 0.25}, "thermodynamics": {"method": "Our harmonic sums over the same r²SCAN+rVV10 modes of our DFT code, at constant volume.", "known_error": "They weren't checked against measurements. They leave out anharmonicity, expansion, the glass transition and the configurational entropy.", "heat_capacity_j_per_g_k": {"100 K": 0.18, "150 K": 0.201, "200 K": 0.21, "250 K": 0.215, "300 K": 0.218, "400 K": 0.22, "500 K": 0.222, "600 K": 0.222}, "vibrational_entropy_at_300_k_j_per_k_and_mole_of_atoms": 47.8, "zero_point_energy_mev_per_atom": 19.7}, "vibrations": {"method": "Our sums over the same harmonic r²SCAN+rVV10 modes and Allen–Feldman diffusivities of our DFT code, with the cells pooled. A participation ratio is 1 where all atoms share a mode's energy equally.", "known_error": "They weren't checked against measurements. In four cells of various glasses, VASP's wavenumbers agreed within about 5 cm⁻¹ (root mean square). So small a cell describes the lowest band poorly, and overstates a localised mode's participation ratio.", "columns": ["per cent of the modes", "their mean diffusivity in mm²/s", "per cent of the conductivity at 300 K", "their mean participation ratio at Γ", "per cent of the infrared intensity at Γ, by the Born charges of cells 2 and 3"], "by_wavenumber_per_cm": {"0 to 20": [3.4, 0.467, 14.0, 0.31, 2.2], "20 to 40": [11.6, 0.26, 26.5, 0.44, 4.6], "40 to 60": [14.8, 0.188, 24.5, 0.46, 8.2], "60 to 80": [15.1, 0.133, 17.6, 0.44, 11.3], "80 to 100": [11.4, 0.091, 9.0, 0.36, 9.4], "100 to 120": [7.2, 0.051, 3.1, 0.21, 7.3], "120 to 140": [6.3, 0.032, 1.7, 0.15, 10.1], "140 to 160": [8.0, 0.027, 1.8, 0.16, 6.3], "160 to 180": [7.1, 0.017, 1.0, 0.11, 6.2], "180 to 200": [4.1, 0.009, 0.3, 0.07, 6.0], "200 to 220": [3.5, 0.008, 0.2, 0.07, 8.5], "220 to 240": [3.1, 0.007, 0.2, 0.07, 6.7], "240 to 260": [2.4, 0.007, 0.1, 0.06, 6.3], "260 to 280": [1.4, 0.003, 0.0, 0.04, 4.0], "280 to 300": [0.7, 0.001, 0.0, 0.04, 2.8]}}, "run_times": ["r²SCAN+rVV10 relaxation, perturbation theory and Allen–Feldman sums in our DFT code, 4 runs (97 to 102 atoms): 4,377 to 7,715 s each on 16 vCPUs (AMD EPYC).", "r²SCAN+rVV10 relaxation, perturbation theory with a field and Allen–Feldman sums in our DFT code, 2 runs (98 to 102 atoms): 4,518 to 7,904 s each on 16 vCPUs (AMD EPYC)."]}